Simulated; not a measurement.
{"material": "Ir(111) on Ti-ended Ti₂AlN(0001) (211 MAX structure)", "family": "metal films on ceramics with which they would react", "design": {"metal": "Ir(111)", "substrate": "Ti2AlN(0001):Ti"}, "interface": "Ir(111) on Ti-ended Ti₂AlN(0001) (211 MAX structure)", "metal_structure": "fcc", "model": "A clean film on a clean face, at 0 K. It is strained to a common cell with at least six of its atoms to a layer, and never to a smaller one or a multiple of that, even where the two lattices match, so it usually meets the face at many different sites. The work of adhesion is the work to part them, or twice the metal's surface energy if that is less. The contact angle follows from it by the Young–Dupré equation.", "method": "r²SCAN+rVV10 with PAW at 450 eV, in the DFT code. The learned potential PET-MAD searched for the face's reconstruction and the film's placing, and DFT relaxed the lowest that it found, with the ceramic's lower half held and the film's outer layers rigid. There is no dipole correction. Each material's crystal and surface energy, and an insulator's band edges, were calculated once beforehand, and aren't among this design's timed runs.", "check_against_measurements": {"summary": "This method failed its check. On 45 pairs that would react, changes in the work of adhesion were 1.3 J/m² from those of liquid drops, mostly read at second hand, where 0.45 was allowed and predicting none gives 0.94. Under half of the large changes had the right sign. The drops' works were divided by 0.78, for temperature. A real drop lies on the products of its reaction, while this film lies on the unreacted crystal. The angle was not scored, and the height and any barrier are unchecked.", "properties": {}}, "warnings": ["This face's ending names its highest atoms, or an ionic crystal's highest cation, which needn't make up its whole outer plane."], "caution": "Some of these results are doubtful; see the notes after them.", "work_of_adhesion_J_per_m2": 5.81, "work_to_part_J_per_m2": 6.5, "work_to_part_before_sides_relax_J_per_m2": 6.83, "work_to_part_by_PET_MAD_J_per_m2": 5.93, "contact_angle_degrees": 0, "metal_surface_energy_J_per_m2": 2.91, "ceramic_surface_energy_mean_of_both_faces_J_per_m2": 2.55, "first_layer_above_highest_ceramic_atom_angstrom": 2.22, "first_layer_to_nearest_ceramic_atom": {"Ir–Al": {"least_angstrom": 6.85, "mean_angstrom": 6.91}, "Ir–Ti": {"least_angstrom": 2.45, "mean_angstrom": 2.53}, "Ir–N": {"least_angstrom": 3.42, "mean_angstrom": 3.59}}, "in_the_top_angstrom_of_a_cell_of_the_bare_face": "1 Ti", "area_angstrom2": 53.5, "film_principal_strains": [-0.0336, -0.0336], "angle_as_laid_between_film_shortest_in_plane_bond_and_face_shortest_repeat_degrees": 19.1, "k_mesh": [4, 4, 1], "crystals": ["Ti₂AlN is indexed in P63/mmc, with a = 2.971 Å, c = 13.601 Å, as DFT relaxed it. It started from the Materials Project's entry mp-4978, which PET-MAD relaxed first."], "structure_relaxed_by_PET_MAD": {"cell_angstrom": [[-5.942, -5.146, 0.0], [1.485, -7.719, 0.0], [0.0, 0.0, 31.377]], "elements": ["Al", "Al", "Al", "Al", "Al", "Al", "Al", "Ti", "Ti", "Ti", "Ti", "Ti", "Ti", "Ti", "N", "N", "N", "N", "N", "N", "N", "Ti", "Ti", "Ti", "Ti", "Ti", "Ti", "Ti", "Al", "Al", "Al", "Al", "Al", "Al", "Al", "Ti", "Ti", "Ti", "Ti", "Ti", "Ti", "Ti", "N", "N", "N", "N", "N", "N", "N", "Ti", "Ti", "Ti", "Ti", "Ti", "Ti", "Ti", "Ir", "Ir", "Ir", "Ir", "Ir", "Ir", "Ir", "Ir", "Ir", "Ir", "Ir", "Ir", "Ir", "Ir", "Ir", "Ir", "Ir", "Ir", "Ir", "Ir", "Ir", "Ir", "Ir", "Ir", "Ir", "Ir", "Ir", "Ir", "Ir", "Ir", "Ir", "Ir", "Ir", "Ir", "Ir", "Ir"], "positions_angstrom": [[-2.971, -8.576, 5.5], [-4.456, -6.004, 5.5], [-1.485, -6.004, 5.5], [-2.971, -3.431, 5.5], [0.0, -3.431, 5.5], [0.0, -8.576, 5.5], [-4.456, -11.149, 5.5], [-1.485, -9.434, 7.725], [-2.971, -6.861, 7.725], [0.0, -6.861, 7.725], [-1.485, -4.288, 7.725], [-4.456, -9.434, 7.725], [0.0, -1.715, 7.725], [-4.456, -4.288, 7.725], [-2.971, -10.292, 8.906], [-4.456, -7.719, 8.906], [-1.485, -7.719, 8.906], [-2.971, -5.146, 8.906], [0.0, -5.146, 8.906], [-1.485, -2.573, 8.906], [0.0, -0.0, 8.906], [-2.971, -8.576, 10.068], [-4.456, -6.003, 10.068], [-1.485, -6.003, 10.068], [-2.971, -3.43, 10.068], [0.0, -3.43, 10.068], [0.0, -8.576, 10.068], [-4.456, -11.149, 10.068], [-1.478, -9.431, 12.299], [-2.972, -6.855, 12.297], [-0.002, -6.867, 12.3], [-1.489, -4.29, 12.296], [-4.456, -9.434, 12.296], [-0.005, -1.708, 12.3], [-4.453, -4.288, 12.297], [-2.965, -8.578, 14.527], [-4.461, -5.992, 14.52], [-1.495, -6.017, 14.519], [-2.958, -3.436, 14.518], [-0.003, -3.431, 14.526], [0.002, -8.579, 14.55], [-4.458, -11.157, 14.528], [-2.976, -10.286, 15.661], [-4.459, -7.727, 15.655], [-1.498, -7.75, 15.724], [-2.976, -5.148, 15.701], [0.003, -5.146, 15.662], [-1.452, -2.571, 15.722], [-0.021, 0.025, 15.73], [-1.484, -9.535, 16.877], [-2.991, -6.87, 16.874], [-0.089, -6.811, 16.877], [-1.485, -4.303, 16.873], [-4.464, -9.432, 16.888], [0.09, -1.672, 16.88], [-4.451, -4.265, 16.874], [-5.45, -12.287, 19.262], [-5.976, -9.71, 19.061], [-5.041, -14.855, 19.245], [-3.49, -10.541, 19.061], [-4.025, -7.969, 19.053], [-3.009, -13.171, 19.056], [-7.471, -13.929, 19.241], [-7.921, -11.376, 19.05], [-7.016, -16.532, 19.029], [-5.988, -13.692, 21.476], [-6.467, -11.113, 21.436], [-5.5, -16.291, 21.431], [-3.975, -11.973, 21.435], [-4.498, -9.403, 21.408], [-3.514, -14.564, 21.435], [-7.975, -15.398, 21.431], [-8.48, -12.812, 21.433], [-7.47, -17.979, 21.397], [-6.481, -15.121, 23.664], [-6.976, -12.548, 23.664], [-7.471, -9.975, 23.664], [-4.5, -13.405, 23.664], [-4.996, -10.832, 23.664], [-5.491, -8.26, 23.664], [-2.52, -11.69, 23.664], [-3.015, -9.117, 23.664], [-3.51, -6.544, 23.664], [-5.491, -12.262, 25.877], [-5.986, -9.689, 25.877], [-4.996, -14.835, 25.877], [-3.51, -10.547, 25.877], [-4.005, -7.974, 25.877], [-3.015, -13.12, 25.877], [-7.471, -13.977, 25.877], [-7.966, -11.404, 25.877], [-6.976, -16.55, 25.877]]}, "structure_relaxed_by_DFT": {"cell_angstrom": [[-5.942, -5.146, 0.0], [1.485, -7.719, 0.0], [0.0, 0.0, 31.377]], "elements": ["Al", "Al", "Al", "Al", "Al", "Al", "Al", "Ti", "Ti", "Ti", "Ti", "Ti", "Ti", "Ti", "N", "N", "N", "N", "N", "N", "N", "Ti", "Ti", "Ti", "Ti", "Ti", "Ti", "Ti", "Al", "Al", "Al", "Al", "Al", "Al", "Al", "Ti", "Ti", "Ti", "Ti", "Ti", "Ti", "Ti", "N", "N", "N", "N", "N", "N", "N", "Ti", "Ti", "Ti", "Ti", "Ti", "Ti", "Ti", "Ir", "Ir", "Ir", "Ir", "Ir", "Ir", "Ir", "Ir", "Ir", "Ir", "Ir", "Ir", "Ir", "Ir", "Ir", "Ir", "Ir", "Ir", "Ir", "Ir", "Ir", "Ir", "Ir", "Ir", "Ir", "Ir", "Ir", "Ir", "Ir", "Ir", "Ir", "Ir", "Ir", "Ir", "Ir", "Ir"], "positions_angstrom": [[-2.971, -8.576, 5.5], [-4.456, -6.004, 5.5], [-1.485, -6.004, 5.5], [-2.971, -3.431, 5.5], [0.0, -3.431, 5.5], [0.0, -8.576, 5.5], [-4.456, -11.149, 5.5], [-1.485, -9.434, 7.725], [-2.971, -6.861, 7.725], [0.0, -6.861, 7.725], [-1.485, -4.288, 7.725], [-4.456, -9.434, 7.725], [0.0, -1.715, 7.725], [-4.456, -4.288, 7.725], [-2.971, -10.292, 8.906], [-4.456, -7.719, 8.906], [-1.485, -7.719, 8.906], [-2.971, -5.146, 8.906], [0.0, -5.146, 8.906], [-1.485, -2.573, 8.906], [0.0, -0.0, 8.906], [-2.971, -8.576, 10.068], [-4.456, -6.003, 10.068], [-1.485, -6.003, 10.068], [-2.971, -3.43, 10.068], [0.0, -3.43, 10.068], [0.0, -8.576, 10.068], [-4.456, -11.149, 10.068], [-1.475, -9.428, 12.301], [-2.978, -6.858, 12.296], [-0.003, -6.87, 12.302], [-1.486, -4.293, 12.295], [-4.457, -9.433, 12.295], [-0.01, -1.707, 12.301], [-4.454, -4.282, 12.296], [-2.964, -8.571, 14.534], [-4.465, -5.988, 14.526], [-1.497, -6.011, 14.526], [-2.961, -3.43, 14.525], [-0.009, -3.424, 14.532], [-0.001, -8.573, 14.565], [-4.46, -11.155, 14.535], [-2.976, -10.285, 15.661], [-4.458, -7.721, 15.655], [-1.496, -7.744, 15.728], [-2.977, -5.144, 15.698], [-0.0, -5.141, 15.66], [-1.458, -2.563, 15.725], [-0.025, 0.023, 15.734], [-1.496, -9.53, 16.888], [-2.99, -6.861, 16.872], [-0.084, -6.794, 16.891], [-1.486, -4.298, 16.867], [-4.462, -9.429, 16.849], [0.094, -1.68, 16.888], [-4.452, -4.267, 16.869], [-5.455, -12.289, 19.252], [-5.971, -9.713, 19.042], [-5.034, -14.85, 19.234], [-3.492, -10.535, 19.045], [-4.027, -7.973, 19.033], [-3.0, -13.163, 19.061], [-7.465, -13.939, 19.238], [-7.928, -11.379, 19.056], [-7.011, -16.541, 19.035], [-5.986, -13.696, 21.464], [-6.461, -11.119, 21.431], [-5.495, -16.288, 21.427], [-3.98, -11.979, 21.432], [-4.497, -9.407, 21.431], [-3.516, -14.57, 21.426], [-7.974, -15.398, 21.426], [-8.475, -12.82, 21.428], [-7.468, -17.984, 21.411], [-6.477, -15.121, 23.67], [-6.972, -12.548, 23.67], [-7.468, -9.975, 23.67], [-4.497, -13.406, 23.67], [-4.992, -10.833, 23.67], [-5.487, -8.26, 23.67], [-2.516, -11.691, 23.67], [-3.011, -9.118, 23.67], [-3.506, -6.545, 23.67], [-5.487, -12.262, 25.884], [-5.982, -9.689, 25.884], [-4.992, -14.835, 25.884], [-3.506, -10.547, 25.884], [-4.002, -7.974, 25.884], [-3.011, -13.12, 25.884], [-7.468, -13.978, 25.884], [-7.963, -11.405, 25.884], [-6.972, -16.55, 25.884]]}, "work_of_adhesion_is_capped": "The calculated work to part is larger than the metal's own work of cohesion, so the work of adhesion is the latter. The work to part is the interface's, and a margin of under about 0.1 J/m² doesn't settle which would break first.", "notes_on_the_results": {"known_limit": "The work to part is the strained film's, while the metal's surface energy is the unstrained one. The contact angle, the cap on the work of adhesion and any interface energy therefore mix the two, and may be biased where the strain changes the film's area by over 5%, as it does in this cell. The size of that bias wasn't calculated. ", "warnings": ["The ceramic itself would cleave for less than the work of adhesion, at 5.10 J/m².", "By PET-MAD's energies of known phases, these two would react, by 0.50 eV an atom. This is their contact before any new phase has grown."]}, "run_times": ["search of a film's placings with PET-MAD (92 atoms): 40 s on 16 vCPUs (AMD EPYC).", "r²SCAN+rVV10 relaxation of a slab, 5 runs (36 to 92 atoms): 23 to 226 s each on 16 vCPUs (AMD EPYC)."]}